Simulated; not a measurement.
{"formula": "CuAlSnSe4", "space_group": "I-4", "property": "point defect", "of": {"defect": "Co on Sn's site"}, "method": {"name": "DD-RSH-CAM supercell at one k-point, with the atoms held where r²SCAN+rVV10 left them after a search in PBEsol, and corrected for its size", "program": "VASP 6.6.1, with our DFT code for the band gap and the permittivities, and pydefect 0.10.1 for the correction", "known_error": "Only four levels of V to Ni in semiconductors were checked, which were 0.5 eV from measured ones on average and up to 1.2."}, "notes": ["Charges from +1 to −3 were calculated, in a supercell of 56 atoms whose images lie 11.1 Å apart. There, at one mean-value k-point, away from Γ, VASP relaxed 23 defect structures with PBEsol, and then, with r²SCAN+rVV10, the best at each charge that the defect held. A relaxation stops, often at its first step in the second functional, once it is predicted to gain under 4 meV more in the first or 8 meV in the second, and that gain is counted. One that runs out of steps may have up to 50 meV left. The size correction (after Kumagai and Oba) uses a static permittivity of 10.0 to 11.6 by axis.", "Where Co has a partly filled d or f shell, its levels are less sure, since its structures and spins come from semilocal functionals, and a hybrid too can misplace such a shell.", "Only the nearest neighbours are listed, so longer bonds may be left out.", "The remaining notes are on the crystal's structure and ground state.", "r²SCAN+rVV10 puts Cu's and Ag's filled d levels too high, so such a compound's gap is typically 0.6 to 1.1 eV too narrow, and can close."], "caution": "Some of these results are doubtful; see the notes after them.", "values": {"host_band_gap_eV": 1.98, "stable_charges": [0, -2], "further_charges_may_be_stable": true, "transition_levels": [{"charges": "0/-2", "above_valence_band_eV": 0.73, "below_conduction_band_eV": 1.25}]}, "structure": {"cell": {"a": 5.561, "c": 11.12}, "sites": [["Cu", "2a", 0, 0, 0], ["Al", "2b", 0, 0, 0.5], ["Sn", "2c", 0, 0.5, 0.25], ["Se", "8g", 0.2257, 0.2719, 0.6244]], "relaxed_in": "r²SCAN+rVV10", "starting_structure": "a calculated one from the Materials Project"}, "ground_state": {"method": "r²SCAN+rVV10", "program": "our DFT code", "energy_above_hull_meV_per_atom": 11, "magnetic_order": "none"}, "notes_on_the_results": {"notes": ["VASP then ran DD-RSH-CAM on four of the defect's structures and on the perfect cell, with the atoms held. Those are the states that were stable in r²SCAN or might become so, with any other spin that lay lowest in PBEsol but that neither of the two could hold, and the hybrid hasn't tested any other charge. The valence-band top is the perfect cell's highest level, moved by r²SCAN's step from its k-point to the true top, and the gap of 2.0 eV is DD-RSH-CAM's by our DFT code. These values leave out spin–orbit coupling, which narrows the ground state's gap by 0.04 eV. DD-RSH-CAM's share of exact exchange falls from 100% at short range to 12% at long range, which is the inverse of the crystal's electronic permittivity, and is half way between at 0.4 Å. In our tests DD-RSH-CAM gives Cu₂O its measured gap, but makes those of CuCl, CuBr and CuI 0.5 to 0.8 eV too wide.", "As the Fermi level rises through the gap, the defect's charge goes from 0 to −2. (0/−2) lies 0.73 eV above the valence-band top and 1.25 eV below the conduction-band bottom. It takes more than one electron at once, but there the charge −1 lies 0.09 eV higher, so near that a negative U isn't shown. No positive state was found to be stable in the gap.", "Counting from the valence-band top, the study from r²SCAN+rVV10's energies, in HSE06's gap of 1.6 eV, has (+1/0) at 0.25 eV; (0/−1) at 0.53 eV; (−1/−2) at 1.20 eV. That puts (+1/0) 1.34 eV, (0/−1) 1.06 eV and (−1/−2) 0.38 eV below HSE06's conduction-band bottom.", "At a charge of −2, with three unpaired electrons and 97% of the atoms' spin on one Co, it has 4 Se at 2.40 Å, where Sn had 4 Se at 2.56 Å. At a charge of 0, with five unpaired electrons and 62% of the atoms' spin on one Co, it has 4 Se at 2.35 Å, where Sn had 4 Se at 2.56 Å.", "At a charge of 0, DD-RSH-CAM leaves a force of 1.7 eV/Å, net of any in the perfect cell, on an atom, so that state might gain up to some tenths of an eV by relaxing."]}, "run_times": {"this_property": ["Our DFT code, r²SCAN DFPT permittivity and Born charges with their ground state (7 atoms, 128 k-points, 432-point k-mesh for the density and further k-points of its own for the field's response): 56 s on 16 vCPUs (AMD EPYC).", "Our DFT code, RPA@r²SCAN dielectric matrix at one q-point with its ground state (7 atoms, 4 k-points, 717 empty bands, 150 eV screening cutoff): 18 s on 16 vCPUs (Intel Xeon).", "Our DFT code, DD-RSH-CAM single point (7 atoms, 5×5×5 k-mesh): 1.7 min on 16 vCPUs (Intel Xeon).", "Our DFT code, DD-RSH-CAM's screened stand-in single point with band energies (7 atoms, 5×5×5 k-mesh, bands at 2 k-points): 1.9 min on 16 vCPUs (Intel Xeon).", "Our DFT code, r²SCAN single point, 2 runs (7 atoms): 9 s (4×4×4 k-mesh) and 14 s (245 k-points) on 4 vCPUs (AMD EPYC).", "Our DFT code, r²SCAN single point with band energies, 2 runs (7 atoms, 128 k-points): 9 s (bands at 3 k-points) and 23 s (bands at 126 k-points) on 4 vCPUs (AMD EPYC).", "Our DFT code, HSE06 single point with band energies (7 atoms, 5×5×5 k-mesh, bands at 2 k-points): 74 s on 16 vCPUs (Intel Xeon).", "Our DFT code, r²SCAN single point with band energies (7 atoms, 128 k-points, bands at 4 k-points): 13 s on 4 vCPUs (Intel Xeon).", "Our DFT code, r²SCAN DFPT Γ-point phonons, permittivity and Born charges with their ground state (7 atoms, 128 k-points, 432-point k-mesh for the density and further k-points of its own for the field's response): 2.2 min on 16 vCPUs (Intel Xeon).", "pydefect, finite-size charge corrections, 28 runs: 1 to 3 s each on 4 vCPUs (AMD EPYC), summing to 59 s.", "Its runs, timed or not, include those on the perfect crystal, and the semilocal search for the defect's structures."]}}